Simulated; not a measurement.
{"formula": "Ca2YAgTe4", "space_group": "P2/m", "property": "Bader charges", "method": {"name": "r²SCAN+rVV10, with Bader's analysis of the density", "program": "our DFT code", "known_error": "In our tests on over 100 crystals, our DFT code's and VASP's mean charges of an element differed by 0.01 e in the median, and by about 0.3 e at most, in perchlorates, where our DFT code's match a calculation with all the electrons."}, "notes": ["Sites are numbered by element in the order of the structure's list, and are given only where an element's atoms differ by 0.05 e or more.", "A Bader charge is not an oxidation state: in a salt it's usually smaller, and in an alloy it also counts how the atoms share the space.", "Our own script averages the atoms' charges, and gives any maximum of the density on a bond between two like atoms of a non-metal or metalloid to those atoms.", "The values leave out spin–orbit coupling.", "The remaining notes are on the crystal's structure and ground state.", "r²SCAN+rVV10 puts Cu's and Ag's filled d levels too high, so such a compound's gap is typically 0.6 to 1.1 eV too narrow, and can close."], "structure": {"cell": {"a": 7.625, "b": 4.421, "c": 7.646, "beta": 109.69}, "sites": [["Ag", "1a", 0, 0, 0], ["Ca", "1e", 0.5, 0.5, 0], ["Ca", "1g", 0.5, 0, 0.5], ["Y", "1f", 0, 0.5, 0.5], ["Te", "2m", 0.2437, 0, 0.7455], ["Te", "2n", 0.2371, 0.5, 0.2452]], "relaxed_in": "r²SCAN+rVV10", "starting_structure": "a calculated one from the Alexandria database"}, "values": {"mean_charges_e": {"Ag": 0.31, "Ca": 1.46, "Y": 1.88, "Te": -1.28}, "charges_of_unlike_sites_e": {"Te1": -1.33, "Te2": -1.23}, "mean_basin_volumes_Å3": {"Ag": 21.4, "Ca": 14.7, "Y": 16.5, "Te": 43.9}}, "ground_state": {"method": "r²SCAN+rVV10", "program": "our DFT code", "energy_above_hull_meV_per_atom": 62, "magnetic_order": "none"}, "run_times": {"this_property": ["Our DFT code, r²SCAN+rVV10 single point with Bader charges (8 atoms, 144 k-points): 24 s on 4 vCPUs (AMD EPYC)."]}}